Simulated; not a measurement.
{"formula": "Cu2WSe4", "space_group": "I-42m", "property": "Seebeck coefficient against doping and temperature", "of": {"carriers": "holes"}, "method": {"name": "Boltzmann equation at a constant relaxation time, on r²SCAN's bands with spin–orbit coupling and without rVV10", "program": "The DFT code and BoltzTraP2 26.3.1", "known_error": "In our only tests with gaps over 1 eV in r²SCAN, on three oxides and TiCoSb, whose gaps reach 2.2 eV, it fell short of all 14 measured coefficients, typically by a third."}, "notes": ["BoltzTraP2 interpolated the bands from 143 k-points that symmetry leaves distinct, and misses further points near the edges by about 2 meV.", "Each mass is that of one parabolic band with as many holes and the same conductivity or Seebeck coefficient. Those are of the holes alone, and count the undoped crystal's own among them.", "The values without an axis are for grains of all orientations side by side.", "While one sign of carrier conducts, the coefficient depends on how the relaxation time changes with energy, and not on its length. The second set of values has scattering in proportion to the density of states, which in doped crystals missed measurements by more, nearly always falling short, and sometimes had the wrong sign.", "The highest power factor is sought among the dopings of 10¹⁷ to 10²¹ per cm³ that give the coefficient the carriers' own sign, and leave the Fermi level within 0.5 eV of the gap.", "Doping only moves the Fermi level in the static crystal's bands, which is crude at 10²¹ per cm³. Phonon drag and polarons are left out, and whether the crystal can be so doped or so heated isn't calculated.", "The remaining notes are on the crystal's structure and ground state.", "r²SCAN+rVV10 puts Cu's and Ag's filled d levels too high, so such a compound's gap is typically 0.6 to 1.1 eV too narrow, and can close."], "caution": "Some of these results are doubtful; see the notes after them.", "values": {"net_doping_per_cm3": [1e+18, 1e+19, 1e+20, 1e+21], "seebeck_coefficient_microvolt_per_K": {"300 K": [588, 392, 212, 68], "600 K": [691, 493, 299, 123], "900 K": [732, 546, 349, 163]}, "seebeck_coefficient_with_scattering_by_density_of_states_microvolt_per_K": {"300 K": [492, 298, 137, 40], "600 K": [618, 420, 232, 71], "900 K": [672, 478, 283, 103]}, "seebeck_coefficient_by_axis_microvolt_per_K": {"a": {"300 K": [596, 400, 216, 64], "600 K": [690, 492, 296, 118], "900 K": [731, 542, 345, 159]}, "c": {"300 K": [532, 338, 175, 99], "600 K": [701, 504, 317, 159], "900 K": [742, 571, 376, 189]}}, "conductivity_over_relaxation_time_1e18_per_ohm_m_s": {"300 K": [0.026, 0.26, 2.5, 23], "600 K": [0.023, 0.23, 2.3, 21], "900 K": [0.021, 0.2, 2.0, 18]}, "conductivity_over_relaxation_time_by_axis_1e18_per_ohm_m_s": {"a": {"300 K": [0.034, 0.34, 3.4, 31], "600 K": [0.031, 0.31, 3.1, 28], "900 K": [0.028, 0.27, 2.7, 24]}, "c": {"300 K": [0.01, 0.097, 0.75, 7.0], "600 K": [0.0074, 0.073, 0.71, 7.5], "900 K": [0.0073, 0.071, 0.71, 7.1]}}, "undoped_seebeck_coefficient_microvolt_per_K": {"900 K": 446}, "undoped_seebeck_coefficient_with_scattering_by_density_of_states_microvolt_per_K": {"900 K": 654}, "undoped_seebeck_coefficient_by_axis_microvolt_per_K": {"a": {"900 K": 520}, "c": {"900 K": 58}}, "undoped_conductivity_over_relaxation_time_1e18_per_ohm_m_s": {"900 K": 0.0035}, "undoped_conductivity_over_relaxation_time_by_axis_1e18_per_ohm_m_s": {"a": {"900 K": 0.0044}, "c": {"900 K": 0.0017}}, "undoped_carriers_of_each_sign_per_cm3": {"900 K": 1.3e+17}, "fermi_level_below_the_valence_band_top_eV": {"300 K": [-0.1, -0.04, 0.02, 0.16], "600 K": [-0.28, -0.16, -0.03, 0.14], "900 K": [-0.47, -0.3, -0.11, 0.1]}, "conductivity_mass_in_electron_masses": {"300 K": [1.1, 1.1, 1.1, 1.2], "600 K": [1.2, 1.2, 1.2, 1.3], "900 K": [1.4, 1.4, 1.4, 1.5]}, "seebeck_mass_in_electron_masses": {"300 K": [2.1, 2.1, 2.3, 2.3], "600 K": [2.3, 2.3, 2.3, 2.3], "900 K": [2.3, 2.3, 2.3, 2.3]}, "highest_power_factor_over_relaxation_time_1e10_W_per_m_K2_s": {"300 K": 14, "600 K": 33, "900 K": 48}, "doping_at_that_power_factor_per_cm3": {"300 K": 3e+20, "600 K": 7e+20, "900 K": 1e+21}, "seebeck_coefficient_at_that_power_factor_microvolt_per_K": {"300 K": 130, "600 K": 152, "900 K": 166}, "gap_of_these_bands_eV": 1.35}, "structure": {"cell": {"a": 5.517, "c": 10.797}, "sites": [["Cu", "4c", 0, 0.5, 0], ["W", "2a", 0, 0, 0], ["Se", "8i", 0.2433, 0.2433, 0.1305]], "relaxed_in": "r²SCAN+rVV10", "starting_structure": "a calculated one from the Materials Project"}, "ground_state": {"method": "r²SCAN+rVV10", "program": "dft", "energy_above_hull_meV_per_atom": 6, "magnetic_order": "none"}, "notes_on_the_results": {"notes": ["The undoped crystal's own electrons and holes change the coefficient by 10 μV/K or more up to 10¹⁸ per cm³ at 900 K, and the second set's often at heavier doping and lower temperature too. Those values hang on the gap, and on giving electrons and holes the same relaxation time. r²SCAN usually makes a gap too narrow. HSE06 gives these bands a gap of 1.89 eV.", "The bands have a gap of 1.35 eV, against a gap of 1.40 eV without spin–orbit coupling.", "Within 0.3 eV of their top, the valence bands have maxima at the zone-boundary point k = (0.5, 0.5, 0) (2 valleys) and at the zone-boundary point k = (0.5, 0.5, 0) (2 valleys, 0.07 eV lower). Here k is in the reciprocal axes of the conventional cell. Valleys with a barrier of under 15 meV between them count as one.", "The undoped values hang on the gap, and the coefficient above all on the assumption that electrons and holes have the same relaxation time. At 300 and 600 K the gap is too wide for the sums to give them."]}, "run_times": {"this_property": ["r²SCAN single point, 2 runs (7 atoms): 7 s (75 k-points) and 15 s (245 k-points) on 4 vCPUs (AMD EPYC).", "r²SCAN single point with band energies, 2 runs (7 atoms, 75 k-points): 13 s (bands at 34 k-points) and 20 s (bands at 63 k-points) on 4 vCPUs (AMD EPYC).", "r²SCAN+SOC single point with band energies, 3 runs (7 atoms, 75 k-points): from 13 s (bands at 34 k-points) to 40 s (bands at 119 k-points) on 16 vCPUs (AMD EPYC), summing to 67 s.", "BoltzTraP2, band interpolation and Boltzmann transport (7 atoms, 16 bands, 143 irreducible k-points): 6 s on 4 vCPUs (Intel Xeon).", "BoltzTraP2, band interpolation and search for valleys (7 atoms, 16 bands, 143 irreducible k-points): 2 s on 4 vCPUs (Intel Xeon).", "Together these used 22 vCPU-minutes."]}}